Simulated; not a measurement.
{"formula": "Ti3TaC2N2", "space_group": "R-3m", "property": "electric field gradients and quadrupole couplings", "method": {"name": "r²SCAN", "program": "dft", "known_error": "In our tests on 74 crystals, 83 quadrupole couplings of various elements lay typically 10% from the measured ones, and within 25% four times in five, though small ones can be far off."}, "notes": ["The gradients are for atoms at rest. Vzz is the tensor's principal value of largest size. A coupling is the size of eQVzz/h, for the isotope's tabulated quadrupole moment Q (Stone, IAEA, INDC(NDS)-0833, 2021). A site's number counts its element's sites in the structure's order.", "Spin–orbit coupling is left out, which can move the gradients at and beside Ta. In our tests it moved some heavy elements' by next to nothing, and Bi's in Bi₂Se₃ by over half."], "caution": "Some of these results are doubtful; see the notes after them.", "structure": {"cell": {"a": 3.057, "c": 29.889}, "sites": [["Ti", "3a", 0, 0, 0], ["Ti", "6c", 0, 0, 0.2513], ["Ta", "3b", 0, 0, 0.5], ["C", "6c", 0, 0, 0.1227], ["N", "6c", 0, 0, 0.3734]], "relaxed_in": "r²SCAN", "starting_structure": "a calculated one, made by putting other elements into a structure from the Materials Project or the Crystallography Open Database and relaxing it with the learned potential PET-OMat"}, "values": {"sites": {"Ti1": {"Vzz_1e21_V_per_m2": 0.22, "asymmetry": 0.0, "isotope": "49Ti", "quadrupole_coupling_size_MHz": 1.34, "highest_NQR_line_MHz": 0.287}, "Ti2": {"Vzz_1e21_V_per_m2": 0.55, "asymmetry": 0.0, "isotope": "49Ti", "quadrupole_coupling_size_MHz": 3.26, "highest_NQR_line_MHz": 0.699}, "Ta": {"Vzz_1e21_V_per_m2": -2.01, "asymmetry": 0.0, "isotope": "181Ta", "quadrupole_coupling_size_MHz": 154, "highest_NQR_line_MHz": 33.0}, "C": {"Vzz_1e21_V_per_m2": 0.09, "asymmetry": 0.0}, "N": {"Vzz_1e21_V_per_m2": -0.25, "asymmetry": 0.0, "Vzz_axis": "along c", "isotope": "14N", "quadrupole_coupling_size_MHz": 0.125, "highest_NQR_line_MHz": 0.094}}}, "ground_state": {"method": "r²SCAN", "program": "dft", "energy_above_hull_meV_per_atom": 20, "magnetic_order": "none"}, "notes_on_the_results": {"notes": ["By Löwdin's projections, N's p orbital along the axis of Vzz holds 1.44 electrons, and the two across it 1.44 each on average. These counts move charge from anions to cations, so they compare only between sites with like neighbours, and to about 0.03 electron. In our tests an imbalance of under 0.2 electron followed the gradient poorly.", "At Ti1, Ti2, Ta and C, a coarser mesh of k-points may change the gradient by up to a quarter, or by 0.04 × 10²¹ V/m² where it is small."]}, "run_times": {"this_property": ["r²SCAN single point with electric field gradients, 2 runs (8 atoms): 7 s (2,646 k-points) and 12 s (5,488 k-points) on 16 vCPUs (AMD EPYC).", "r²SCAN single point (8 atoms, 1,024 k-points): 11 s on 4 vCPUs (AMD EPYC).", "Together these used 5.8 vCPU-minutes."]}}